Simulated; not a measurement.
{"formula": "Sr2Pd4AuSb3", "space_group": "P-4m2", "property": "relaxed structure and formation energy", "method": {"name": "r²SCAN", "program": "dft", "known_error": "On compounds other than oxides and halides in our tests, it missed measured formation enthalpies by 0.06 eV per atom and volumes by 1.6% on average. Its competing phases and elements may have used any of our builds. Put on one zero, their energies agreed within 0.13 meV per atom in nine of ten, but about one magnetic run in fifty ended in another state."}, "notes": ["A learned potential took the relaxation's first steps, and DFT finished it. No distortion of lower symmetry was looked for, except any that an order of spins or orbitals brings, so the crystal may be unstable against one.", "The values with spin–orbit coupling rest on a further run, with no atom moved. All the others leave it out.", "The hull is built from a list of measured and predicted phases of these elements, in the same method. Most of those were relaxed by a learned potential and then loosely by DFT, which in a few left the potential's cell as it was.", "In our tests the cohesive energies of 22 transition metals missed by 0.4 eV per atom on average, and a compound carries its elements' errors in proportion.", "The states at the Fermi level are averaged over about 0.1 eV.", "A label such as Pd1 counts that element's sites, in the structure's order.", "The formation energy is relative to fcc Sr (ferromagnetic in r²SCAN, unlike the real metal; the moments lower that metal by about 8 meV per Sr atom), fcc Pd (ferromagnetic in r²SCAN, unlike the real metal; the moments lower that metal by about 10 meV per Pd atom), fcc Au and rhombohedral Sb.", "Our list of phases has no other structure of this formula, so none was compared."], "values": {"formation_energy_eV_per_atom": -0.784, "energy_above_hull_meV_per_atom": 13, "cohesive_energy_eV_per_atom": 3.89, "band_gap_eV": 0.0, "states_at_fermi_level_per_eV_per_atom": 0.43, "unenhanced_sommerfeld_coefficient_mJ_per_K2_per_mol_of_atoms": 1.01, "density_g_per_cm3": 8.46, "volume_Å3_per_atom": 22.82, "magnetic_order": "none", "formation_energy_with_spin_orbit_eV_per_atom": -0.777, "band_gap_with_spin_orbit_eV": 0.0, "states_at_fermi_level_with_spin_orbit_per_eV_per_atom": 0.43, "dimensions_of_bonding": 3, "is_polar": false, "nearest_neighbours_Å": {"Pd–Sb": 2.6, "Pd–Au": 2.69, "Sr–Au": 3.49}, "neighbours": {"Sr": "2 Au at 3.49 Å, 6 Sb (2 at 3.49 and 4 at 3.55 Å) and 8 Pd (4 at 3.52 and 4 at 3.55 Å) [1 more Sb at 4.03 Å]", "Pd1 and Pd2": "4 Sb at 2.68 Å, 4 Pd at 3.28 Å and 4 Sr at 3.55 Å", "Pd3": "3 Sb (1 at 2.60 and 2 at 2.69 Å), 2 Au at 2.69 Å and 4 Sr at 3.52 Å", "Au": "4 Pd at 2.69 Å, 4 Sb at 3.28 Å and 4 Sr at 3.49 Å [distorted cuboctahedron]", "Sb1": "4 Pd at 2.69 Å, 4 Au at 3.28 Å and 4 Sr at 3.49 Å [distorted cuboctahedron]", "Sb2": "5 Pd (1 at 2.60 and 4 at 2.68 Å) and 4 Sr at 3.55 Å [1 more Sr at 4.03 Å]"}, "lowest_mixture_of_other_formulas": [{"formula": "SrPd3Sb2", "space_group": "C2/m", "share_of_atoms": 0.686, "formation_energy_eV_per_atom": -0.769, "structure_is_from": "Alexandria"}, {"formula": "SrAuSb", "space_group": "P6_3/mmc", "share_of_atoms": 0.171, "formation_energy_eV_per_atom": -1.019}, {"formula": "SrPd2Au3", "space_group": "P6/mmm", "share_of_atoms": 0.086, "formation_energy_eV_per_atom": -0.543, "structure_is_by_analogy": true}, {"formula": "SrPd2Sb", "space_group": "Pna2_1", "share_of_atoms": 0.057, "formation_energy_eV_per_atom": -0.852, "structure_is_by_analogy": true}], "energy_above_that_mixture_meV_per_atom": 13}, "structure": {"cell": {"a": 4.643, "c": 10.588}, "sites": [["Sr", "2g", 0, 0.5, 0.2534], ["Pd", "1a", 0, 0, 0], ["Pd", "1b", 0.5, 0.5, 0], ["Pd", "2g", 0, 0.5, 0.6278], ["Au", "1c", 0.5, 0.5, 0.5], ["Sb", "1d", 0, 0, 0.5], ["Sb", "2g", 0, 0.5, 0.8731]], "relaxed_in": "r²SCAN", "before_relaxation": {"source": "a calculated one from the Alexandria database", "space_group": "P-4m2", "cell": {"a": 4.651, "c": 10.767}, "sites": [["Sr", "2g", 0, 0.5, 0.2533], ["Pd", "1a", 0, 0, 0], ["Pd", "1b", 0.5, 0.5, 0], ["Pd", "2g", 0, 0.5, 0.6315], ["Au", "1c", 0.5, 0.5, 0.5], ["Sb", "1d", 0, 0, 0.5], ["Sb", "2g", 0, 0.5, 0.8735]]}}, "notes_on_the_results": {"notes": ["No lower state came from starting with parallel or opposed spins."]}, "run_times": {"relaxation_and_ground_state": ["The learned potential PET-MAD, first guess at the structure, which DFT may not use (10 atoms): 17 s on 4 vCPUs (AMD EPYC).", "r²SCAN single point, 7 runs (10 atoms): from 13 s (144 k-points, light settings) to 25 s (384 k-points) on 4 vCPUs (AMD EPYC), summing to 2.3 min.", "r²SCAN single point, 3 runs (20 atoms, 72 k-points, spin-polarised, light settings): 22 to 31 s each on 16 vCPUs (AMD EPYC), summing to 78 s.", "r²SCAN relaxation (10 atoms, 192 k-points, 5 steps): 13 s on 16 vCPUs (AMD EPYC).", "r²SCAN single point with band energies (10 atoms, 196 k-points, bands at 121 k-points): 18 s on 16 vCPUs (AMD EPYC).", "r²SCAN single point with density of states (10 atoms, 147 k-points, 1,176-point k-mesh for the density of states): 19 s on 16 vCPUs (AMD EPYC).", "r²SCAN+SOC single point with density of states (10 atoms, 147 k-points, 1,176-point k-mesh for the density of states): 54 s on 16 vCPUs (AMD EPYC).", "Together these used 59 vCPU-minutes."]}}